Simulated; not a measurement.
{"film": "amorphous In–Ga–Zn oxide (In:Ga:Zn = 3:1:2)", "defect": "an oxygen vacancy", "method": "Plane-wave PAW DFT in VASP 6.6.1, with the potentials In_d, Ga_d_GW, Zn, O and H, at 450 eV, in a periodic amorphous cell of about 72 metal atoms, made self-consistent at the one k-point (¼, ¼, ¼). Each run begins with a rough one in PBEsol, which in a charged cell gives a BRMIX warning, as it starts from neutral atoms. Every run is a single point at a structure that r²SCAN relaxed in our DFT code, in a cell that a learned potential had quenched. A defect's structure is a minimum from a search about one site. It needn't be the lowest there, nor its charge the stable one. The cell has one defect for about 100 O, and a uniform background cancels any charge. Its O are matched to the perfect film's by the least movement, which also names any vacant site, and a distance from the defect is from the nearest of that site and its H. The O K edge is the absorption of X-rays by one O's 1s electron, in the dipole approximation, as the mean of three polarisations. The cell is made self-consistent, without spin, with a whole 1s electron or half of one taken from that O and from the cell, in the meta-GGA r²SCAN or LAK. With that density held, the empty levels are found at four special k-points. A line's energy is its level, plus the cost in total energy of the whole hole in the same functional, plus one constant for each method, which puts crystalline ZnO's highest peak at 537.6 eV, the median of seven published spectra, which span 1.1 eV. Lines are Gaussians, 1 eV wide at half height, and there are no vibrations or excitations of a second electron. Everything is for 528 to 548 eV. The edge is where the cross-section first reaches 0.25 Mb, the mean energy is weighted by it, and a peak is a maximum that stands out by 3% of the highest. An initial-state shift is the depth of r²SCAN's 1s level with no hole, less the mean in the perfect cell. For that, the levels of the half of the atoms that lie furthest from the defect are aligned with the perfect cell's. The O is the hydroxyl's, or at a vacancy the one within 4 Å whose level the vacancy changes most, up or down. It's compared with the O at the same site of the perfect film. A film's spectrum would be the mean over all its O. In, Ga and Zn count as bonded to O within 2.65, 2.35 and 2.5 Å, and to H within 2.45, 2.2 and 2.25, and H to O within 1.3.", "film's_making": "The film is modelled by 7 cubic, periodic and stoichiometric cells of 168 atoms, with no surface and no hydrogen of their own. A learned potential cooled each from a melt, at 10 K/ps from 1,900 to 700 K, at no pressure. 1 more of this film's cells was dropped for beginning to crystallise. r²SCAN relaxed the cells to zero pressure, though a cube keeps a shear stress of about 1 GPa, and aged them: it put a vacancy (neutral, and +2) or a proton at each O, or a hydride beside each metal atom, relaxed, undid that and relaxed again, and kept any form that was over 0.04 eV lower with no O–O or metal–metal bond. A wider search can still find lower ones. A sputtered or ALD film isn't made so, and its structure may differ.", "known_errors": "At three sites in r²SCAN with a whole hole, a 3×3×3 mesh in place of the four k-points changed the cross-section by 1% on average, and moved the edge and peaks by at most 0.1 eV, though a faint peak can come or go. No larger cell was tried, and no second code has repeated a spectrum.", "lab_check": "Six measured peaks of crystalline β-Ga₂O₃, In₂O₃ and Mg(OH)₂ were compared with our nearest ones. On the scale that we had fixed beforehand, from the highest peaks of ZnO and MgO, r²SCAN's with a whole hole were 1.0 eV off on average, or 30% of the peaks' spacing, which misses our bar of 15%. That matched different peaks of MgO, so after seeing the spectra we set the scale here on ZnO alone. On it the miss is 0.5 eV (15%) with a whole hole in either functional, which is no fresh test. Half a hole does as well on the oxides, but gives no separate first peak in the hydroxide. The heights weren't checked, and we found no measured spectrum of a film like these or of a defect.", "series": "O K edges: oxygen vacancies in amorphous In–Ga–Zn oxide (In:Ga:Zn = 3:1:2)", "cell": {"name": "cell 5, site 79", "atoms_with_no_defect": "In36 Ga12 Zn24 O96", "side_Å": 13.01, "film's_density_g/cm³": 6.19}, "charge": "0", "metals_about_the_vacant_site_in_the_perfect_film": "InZn3", "atoms_within_4_Å_of_the_defect_or_described_below,_by_their_numbers_in_this_cell,_xyz_in_Å": "the vacant site: 0.00 0.00 0.00; In 8: -1.33 0.84 0.52; Zn 69: 0.19 -1.48 1.31; Zn 65: -0.91 -1.30 -1.70; Zn 61: 1.68 1.41 1.23; O 159: -0.05 -2.58 -0.51; O 83: -0.06 1.57 2.27; O 147: 1.86 -0.59 1.98; O 132: 1.20 2.66 -0.21; O 137: -1.89 0.25 -2.38; O 143: -1.48 -1.30 2.35; O 154: -1.78 2.84 -0.10; Zn 62: 3.22 0.10 -1.10; O 139: -3.41 0.29 0.17; O 110: 2.98 -1.73 -0.53; Ga 45: -0.27 3.37 -0.99; O 161: 0.38 -1.73 -3.15; In 11: 1.75 -2.80 -1.85; O 148: 2.50 0.87 -2.71; Ga 41: -3.46 -0.26 -1.58; O 153: 1.16 -3.23 1.73; O 74: 3.61 1.44 0.23; O 88: -3.00 -2.12 -1.51", "about_this_form": ["In r²SCAN this form's highest filled level lies over the conduction edge or within 0.3 eV of it, so in a larger cell the band may take its electrons."], "O": "atom 159", "is": "the most changed O within 4 Å", "neighbours_(and_how_many_O_each_metal_has)": "Zn at 1.95 Å (4 O), Zn at 2.14 Å (4 O), In at 2.16 Å (5 O), In at 2.25 Å (5 O)", "from_the_defect_Å": 2.63, "in_the_perfect_film": "Zn at 2.02 Å (4 O), In at 2.10 Å (5 O), In at 2.17 Å (5 O), Zn at 2.39 Å (5 O)", "moved_from_there_Å": 0.27, "initial-state_shift_in_r²SCAN_eV": 0.29, "of_which_the_change_from_the_perfect_film_eV": 0.61, "absorption_in_the_perfect_film": {"cross-section_in_Mb_at_every_0.5_eV_from_528_eV": {"r²SCAN, whole hole": "0.00 0.00 0.00 0.01 0.03 0.10 0.27 0.53 0.71 0.73 0.73 0.67 0.67 0.77 0.83 0.77 0.70 0.67 0.65 0.64 0.64 0.59 0.51 0.48 0.47 0.44 0.41 0.42 0.41 0.41 0.43 0.41 0.35 0.33 0.34 0.32 0.31 0.34 0.42 0.45 0.45", "r²SCAN, half a hole": "0.00 0.00 0.01 0.03 0.08 0.17 0.34 0.55 0.67 0.81 0.83 0.72 0.76 0.87 0.90 0.88 0.85 0.83 0.83 0.84 0.81 0.70 0.61 0.60 0.59 0.55 0.52 0.50 0.49 0.52 0.52 0.47 0.42 0.41 0.38 0.34 0.36 0.43 0.48 0.48 0.47", "LAK, whole hole": "0.00 0.00 0.00 0.01 0.04 0.12 0.31 0.57 0.70 0.71 0.71 0.66 0.66 0.77 0.82 0.77 0.69 0.64 0.61 0.60 0.60 0.54 0.47 0.45 0.45 0.43 0.40 0.40 0.40 0.42 0.44 0.40 0.34 0.32 0.32 0.31 0.30 0.35 0.42 0.45 0.45"}, "peaks_in_eV_(and_Mb)": {"r²SCAN, whole hole": "532.8 (0.74), 535.0 (0.83)", "r²SCAN, half a hole": "532.8 (0.85), 535.0 (0.90), 542.8 (0.53)", "LAK, whole hole": "532.8 (0.71), 535.0 (0.82), 542.9 (0.44)"}, "edge_eV": {"r²SCAN, whole hole": 530.95, "r²SCAN, half a hole": 530.77, "LAK, whole hole": 530.88}, "mean_energy_eV": {"r²SCAN, whole hole": 538.25, "r²SCAN, half a hole": 538.3, "LAK, whole hole": 538.21}}, "absorption_with_the_defect": {"cross-section_in_Mb_at_every_0.5_eV_from_528_eV": {"r²SCAN, whole hole": "0.00 0.00 0.00 0.00 0.02 0.11 0.24 0.41 0.63 0.76 0.85 0.94 0.82 0.66 0.66 0.74 0.74 0.65 0.60 0.52 0.53 0.58 0.59 0.56 0.53 0.47 0.41 0.39 0.37 0.38 0.37 0.36 0.39 0.41 0.41 0.40 0.40 0.39 0.41 0.43 0.45", "r²SCAN, half a hole": "0.00 0.00 0.00 0.02 0.10 0.20 0.30 0.48 0.66 0.80 1.00 1.03 0.90 0.79 0.83 0.90 0.85 0.80 0.69 0.65 0.71 0.73 0.70 0.68 0.63 0.56 0.50 0.45 0.45 0.44 0.41 0.43 0.47 0.49 0.48 0.46 0.45 0.45 0.46 0.48 0.48", "LAK, whole hole": "0.00 0.00 0.00 0.00 0.04 0.14 0.28 0.45 0.65 0.74 0.82 0.89 0.77 0.64 0.65 0.74 0.72 0.63 0.56 0.49 0.51 0.55 0.55 0.52 0.50 0.45 0.40 0.37 0.36 0.37 0.37 0.37 0.39 0.40 0.41 0.39 0.39 0.39 0.41 0.44 0.46"}, "peaks_in_eV_(and_Mb)": {"r²SCAN, whole hole": "533.5 (0.94), 535.7 (0.76), 538.8 (0.59)", "r²SCAN, half a hole": "533.3 (1.04), 535.5 (0.90), 538.3 (0.73), 544.4 (0.49)", "LAK, whole hole": "533.4 (0.89), 535.6 (0.75), 538.7 (0.56)"}, "edge_eV": {"r²SCAN, whole hole": 531.03, "r²SCAN, half a hole": 530.77, "LAK, whole hole": 530.89}, "mean_energy_eV": {"r²SCAN, whole hole": 538.37, "r²SCAN, half a hole": 538.32, "LAK, whole hole": 538.33}}, "change_from_the_perfect_film_eV": {"edge": {"r²SCAN, whole hole": 0.07, "r²SCAN, half a hole": -0.01, "LAK, whole hole": 0.01}, "mean energy": {"r²SCAN, whole hole": 0.12, "r²SCAN, half a hole": 0.02, "LAK, whole hole": 0.11}}, "run_times": ["r²SCAN ground state, with core levels and field gradients, in VASP, 2 runs (167 to 168 atoms): 627 to 768 s each on 16 vCPUs (AMD EPYC).", "r²SCAN single point with a core hole, and its absorption at that density, in VASP, 2 runs (167 to 168 atoms): 2,098 to 2,338 s each on 16 vCPUs (Intel Xeon).", "r²SCAN single point with half a core hole, and its absorption at that density, in VASP, 2 runs (167 to 168 atoms): 2,071 to 2,136 s each on 16 vCPUs (Intel Xeon).", "LAK single point with a core hole, and its absorption at that density, in VASP, 2 runs (167 to 168 atoms): 2,156 to 7,356 s each on 16 vCPUs (AMD EPYC).", "LAK ground state, with core levels and field gradients, in VASP, 2 runs (167 to 168 atoms): 633 to 1,499 s each on 16 vCPUs (Intel Xeon)."]}